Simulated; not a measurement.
{"formula": "V2Rh3Pd", "space_group": "Cmmm", "property": "Bader charges", "method": {"name": "r²SCAN, with Bader's analysis of the density", "program": "our DFT code", "known_error": "In our tests on over 100 crystals, our DFT code's and VASP's mean charges of an element differed by 0.01 e in the median, and by about 0.3 e at most, in perchlorates, where our DFT code's match a calculation with all the electrons."}, "notes": ["Sites are numbered by element in the order of the structure's list, and are given only where an element's atoms differ by 0.05 e or more.", "A Bader charge is not an oxidation state: in a salt it's usually smaller, and in an alloy it also counts how the atoms share the space.", "Our own script averages the atoms' charges, and gives any maximum of the density on a bond between two like atoms of a non-metal or metalloid to those atoms.", "Electrons between the atoms, as in an electride, count as an atom's unless the density has a maximum there.", "The remaining notes are on the crystal's structure and ground state.", "r²SCAN can give a metal moments that are too large, or that the real one lacks, and can choose the wrong order."], "caution": "The crystal's structure or ground state is in some doubt; see the notes after the results.", "structure": {"cell": {"a": 3.878, "b": 11.542, "c": 3.67}, "sites": [["V", "4i", 0, 0.335, 0], ["Rh", "2c", 0.5, 0, 0.5], ["Rh", "4j", 0, 0.1698, 0.5], ["Pd", "2a", 0, 0, 0]], "relaxed_in": "r²SCAN", "starting_structure": "a calculated one from the Alexandria database"}, "values": {"mean_charges_e": {"V": 1.18, "Rh": -0.64, "Pd": -0.44}, "charges_of_unlike_sites_e": {"Rh1": -0.49, "Rh2": -0.72}, "mean_basin_volumes_Å3": {"V": 9.6, "Rh": 16.0, "Pd": 14.9}}, "ground_state": {"method": "r²SCAN", "program": "our DFT code", "energy_above_hull_meV_per_atom": 36, "magnetic_order": "ferromagnetic", "kind_of_order_is_decided_in_this_method": false}, "notes_on_the_results": {"notes": ["The remaining notes are on the crystal's structure and ground state.", "The magnetic order is undecided, since the lowest states are too close to rank with confidence."]}, "run_times": {"this_property": ["Our DFT code, r²SCAN single point with Bader charges (6 atoms, 1,080 k-points, spin-polarised): 96 s on 4 vCPUs (AMD EPYC)."]}}